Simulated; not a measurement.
{"material": "amorphous Zr₀.₈Sr₀.₂O₁.₈ on GaN", "family": "amorphous insulators on GaN and silicon carbide", "design": {"channel": "GaN", "host": "Zr", "guest": "Sr", "share": 0.2, "nitrogen": 0}, "what": "one periodic stack of amorphous Zr₀.₈Sr₀.₂O₁.₈ and GaN(0001), with two interfaces", "formula": "Ga120Sr7Zr28H18N120O72", "method": "Quenched from the melt with the learned potential PET-MAD, and partly relaxed in r²SCAN with the channel's inner planes held. The barriers use this stack's line-up, HSE06 edges for the channel, and dielectric-dependent PBE0 edges for the vibrating glass. The channel is two mirrored halves, whose backs are capped with hydrogen and face each other across a gap.", "check_against_measurements": {"summary": "Barriers for holes were compared with 18 photoemission values from three groups, mostly of simple oxides on GaN. A change of insulator within one group's values was 0.63 eV off, against 1.03 eV for predicting no change, but among the metal oxides alone it was hardly better than predicting no change. Barriers for electrons failed the same check (1.6 eV off, no better than no change), and oxynitrides, the interface's own dipole and the other properties are unchecked.", "properties": {"barrier for holes": {"bar": "missed, with an error in a change of 0.63 eV, where 0.5 was allowed and predicting no change gives 1.03", "least_change_taken_as_resolved": "0.65 eV"}}, "failed": {"barrier for electrons": "an error in a change of 1.63 eV, against a bar of 0.50 and 1.60 for predicting no change"}}, "known_limit": "Against 12 measured cases on GaN and SiC, ten of this method's conduction edges were within about 0.8 eV, as often high as low. MgO's was about 3 eV too low, and that of an oxide of Al and Ti 1.5 eV too high. So a change in the barrier for electrons between insulators was no better than predicting none.", "caveats": ["By our own rule, a cell is partly crystallised if its cations' strongest Bragg peak is over half a perfect crystal's. Glassy ones have 0.15 to 0.4 of it, and some lie between.", "The hybrid's gaps of these glasses can miss those of real films by about 2 eV either way. Silica's is 9.9 eV against a measured 8.9 (Afanas'ev and Stesmans, 2000), and MgO's barriers on GaN are 2.3 eV for holes and 0.1 for electrons, against a measured 1.2 and 2.8 (Supardan and colleagues, 2019)."], "against_photoemission": "This very pair wasn't compared. In the check's ZrO₂ on GaN, the insulator's conduction edge over the channel's valence edge is 0.32 eV below one group's measured value, and the barrier for holes is 0.75 eV above one group's measured value. This design may miss by another amount.", "quench_ps": 13.8, "partly_crystallised": false, "strongest_bragg_peak_of_the_cations": 0.274, "barriers_ev": {"electrons": 2.052, "holes": 0.618}, "r2scan_gap_at_one_k_point_ev": 1.936, "largest_force_left_ev_angstrom": 0.042, "structure_from_learned_potential": {"lattice_angstrom": [[9.567, 5.524, 0.0], [-9.567, 5.524, 0.0], [0.0, 0.0, 46.031]], "sites_fractional": [["Ga", 0.0028, 0.5021, 0.6099], ["Ga", 0.1693, 0.8368, 0.6084], ["Ga", 0.0016, 0.9993, 0.61], ["Ga", 0.1732, 0.3361, 0.6106], ["Ga", 0.342, 0.6715, 0.609], ["Ga", 0.3378, 0.171, 0.6097], ["Ga", 0.5039, 0.5043, 0.6097], ["Ga", 0.6693, 0.8338, 0.6084], ["Ga", 0.5035, 0.0016, 0.6102], ["Ga", 0.6686, 0.3373, 0.6097], ["Ga", 0.8361, 0.667, 0.6085], ["Ga", 0.8349, 0.1683, 0.6015], ["N", 0.1703, 0.6679, 0.5961], ["N", 0.3382, 0.0031, 0.596], ["N", 0.1677, 0.1662, 0.5959], ["N", 0.336, 0.5034, 0.5952], ["N", 0.5058, 0.8383, 0.5949], ["N", 0.5033, 0.3363, 0.5954], ["N", 0.6706, 0.669, 0.595], ["N", 0.8369, 0.0019, 0.5952], ["N", 0.6681, 0.1697, 0.5952], ["N", 0.8369, 0.5002, 0.5954], ["N", 0.002, 0.8342, 0.595], ["N", 0.0039, 0.3358, 0.5962], ["Ga", 0.1675, 0.6671, 0.5534], ["Ga", 0.334, 0.0007, 0.5533], ["Ga", 0.1669, 0.1665, 0.5536], ["Ga", 0.334, 0.5006, 0.5532], ["Ga", 0.5005, 0.8339, 0.5529], ["Ga", 0.5001, 0.3338, 0.5532], ["Ga", 0.6666, 0.6662, 0.5529], ["Ga", 0.8339, 0.9983, 0.5521], ["Ga", 0.6647, 0.167, 0.5523], ["Ga", 0.8338, 0.5, 0.5531], ["Ga", 0.0002, 0.8333, 0.5529], ["Ga", 0.003, 0.3359, 0.5526], ["N", 0.0, 0.5, 0.5392], ["N", 0.1667, 0.8333, 0.5392], ["N", 0.0, 0.0, 0.5392], ["N", 0.1667, 0.3333, 0.5392], ["N", 0.3333, 0.6667, 0.5392], ["N", 0.3333, 0.1667, 0.5392], ["N", 0.5, 0.5, 0.5392], ["N", 0.6667, 0.8333, 0.5392], ["N", 0.5, 0.0, 0.5392], ["N", 0.6667, 0.3333, 0.5392], ["N", 0.8333, 0.6667, 0.5392], ["N", 0.8333, 0.1667, 0.5392], ["Ga", 0.0, 0.5, 0.4967], ["Ga", 0.1667, 0.8333, 0.4967], ["Ga", 0.0, 0.0, 0.4967], ["Ga", 0.1667, 0.3333, 0.4967], ["Ga", 0.3333, 0.6667, 0.4967], ["Ga", 0.3333, 0.1667, 0.4967], ["Ga", 0.5, 0.5, 0.4967], ["Ga", 0.6667, 0.8333, 0.4967], ["Ga", 0.5, 0.0, 0.4967], ["Ga", 0.6667, 0.3333, 0.4967], ["Ga", 0.8333, 0.6667, 0.4967], ["Ga", 0.8333, 0.1667, 0.4967], ["N", 0.1667, 0.6667, 0.4828], ["N", 0.3333, 1.0, 0.4828], ["N", 0.1667, 0.1667, 0.4828], ["N", 0.3333, 0.5, 0.4828], ["N", 0.5, 0.8333, 0.4828], ["N", 0.5, 0.3333, 0.4828], ["N", 0.6667, 0.6667, 0.4828], ["N", 0.8333, 1.0, 0.4828], ["N", 0.6667, 0.1667, 0.4828], ["N", 0.8333, 0.5, 0.4828], ["N", 0.0, 0.8333, 0.4828], ["N", 1.0, 0.3333, 0.4828], ["Ga", 0.1667, 0.6667, 0.4403], ["Ga", 0.3333, 1.0, 0.4403], ["Ga", 0.1667, 0.1667, 0.4403], ["Ga", 0.3333, 0.5, 0.4403], ["Ga", 0.5, 0.8333, 0.4403], ["Ga", 0.5, 0.3333, 0.4403], ["Ga", 0.6667, 0.6667, 0.4403], ["Ga", 0.8333, 1.0, 0.4403], ["Ga", 0.6667, 0.1667, 0.4403], ["Ga", 0.8333, 0.5, 0.4403], ["Ga", 0.0, 0.8333, 0.4403], ["Ga", 1.0, 0.3333, 0.4403], ["N", 0.0, 0.5, 0.4264], ["N", 0.1667, 0.8333, 0.4264], ["N", 0.0, 0.0, 0.4264], ["N", 0.1667, 0.3333, 0.4264], ["N", 0.3333, 0.6667, 0.4264], ["N", 0.3333, 0.1667, 0.4264], ["N", 0.5, 0.5, 0.4264], ["N", 0.6667, 0.8333, 0.4264], ["N", 0.5, 0.0, 0.4264], ["N", 0.6667, 0.3333, 0.4264], ["N", 0.8333, 0.6667, 0.4264], ["N", 0.8333, 0.1667, 0.4264], ["Ga", 0.0, 0.5, 0.3838], ["Ga", 0.1667, 0.8333, 0.3838], ["Ga", 0.0, 0.0, 0.3838], ["Ga", 0.1667, 0.3333, 0.3838], ["Ga", 0.3333, 0.6667, 0.3838], ["Ga", 0.3333, 0.1667, 0.3838], ["Ga", 0.5, 0.5, 0.3838], ["Ga", 0.6667, 0.8333, 0.3838], ["Ga", 0.5, 0.0, 0.3838], ["Ga", 0.6667, 0.3333, 0.3838], ["Ga", 0.8333, 0.6667, 0.3838], ["Ga", 0.8333, 0.1667, 0.3838], ["N", 0.1667, 0.6667, 0.3699], ["N", 0.3333, 1.0, 0.3699], ["N", 0.1667, 0.1667, 0.3699], ["N", 0.3333, 0.5, 0.3699], ["N", 0.5, 0.8333, 0.3699], ["N", 0.5, 0.3333, 0.3699], ["N", 0.6667, 0.6667, 0.3699], ["N", 0.8333, 1.0, 0.3699], ["N", 0.6667, 0.1667, 0.3699], ["N", 0.8333, 0.5, 0.3699], ["N", 0.0, 0.8333, 0.3699], ["N", 1.0, 0.3333, 0.3699], ["H", 0.3333, 1.0, 0.3478], ["H", 0.1667, 0.1667, 0.3478], ["H", 0.3333, 0.5, 0.3478], ["H", 0.5, 0.8333, 0.3478], ["H", 0.6667, 0.6667, 0.3478], ["H", 0.6667, 0.1667, 0.3478], ["H", 0.8333, 0.5, 0.3478], ["H", 0.0, 0.8333, 0.3478], ["H", 1.0, 0.3333, 0.3478], ["Ga", 0.0011, 0.5035, 0.9974], ["Ga", 0.1703, 0.8372, 0.0001], ["Ga", 0.0013, 0.0025, 0.0004], ["Ga", 0.1644, 0.3343, 0.0019], ["Ga", 0.3299, 0.6624, 0.0004], ["Ga", 0.3355, 0.1666, 0.0013], ["Ga", 0.5024, 0.5042, 0.0014], ["Ga", 0.672, 0.8347, 0.0025], ["Ga", 0.5016, 0.0025, 0.9997], ["Ga", 0.6657, 0.3333, 0.9984], ["Ga", 0.8407, 0.6691, 0.9999], ["Ga", 0.8328, 0.171, 0.9995], ["N", 0.1657, 0.6667, 0.0134], ["N", 0.3368, 0.0015, 0.0142], ["N", 0.1678, 0.1674, 0.0143], ["N", 0.3324, 0.5001, 0.015], ["N", 0.5004, 0.8326, 0.013], ["N", 0.5022, 0.3355, 0.0141], ["N", 0.6727, 0.668, 0.0143], ["N", 0.835, 0.0052, 0.0142], ["N", 0.6659, 0.1673, 0.0137], ["N", 0.8344, 0.4999, 0.0128], ["N", 0.0036, 0.8375, 0.0143], ["N", 0.9991, 0.3381, 0.0137], ["Ga", 0.1659, 0.6659, 0.056], ["Ga", 0.3338, 1.0, 0.0566], ["Ga", 0.1669, 0.1666, 0.0567], ["Ga", 0.3332, 0.5002, 0.0569], ["Ga", 0.4996, 0.8333, 0.0562], ["Ga", 0.501, 0.3336, 0.0563], ["Ga", 0.6679, 0.6665, 0.0567], ["Ga", 0.8341, 0.0016, 0.0566], ["Ga", 0.6667, 0.167, 0.0561], ["Ga", 0.8338, 0.4997, 0.0556], ["Ga", 0.0006, 0.834, 0.0564], ["Ga", 0.9995, 0.3345, 0.0562], ["N", 0.0, 0.5, 0.0703], ["N", 0.1667, 0.8333, 0.0703], ["N", 0.0, 0.0, 0.0703], ["N", 0.1667, 0.3333, 0.0703], ["N", 0.3333, 0.6667, 0.0703], ["N", 0.3333, 0.1667, 0.0703], ["N", 0.5, 0.5, 0.0703], ["N", 0.6667, 0.8333, 0.0703], ["N", 0.5, 0.0, 0.0703], ["N", 0.6667, 0.3333, 0.0703], ["N", 0.8333, 0.6667, 0.0703], ["N", 0.8333, 0.1667, 0.0703], ["Ga", 0.0, 0.5, 0.1128], ["Ga", 0.1667, 0.8333, 0.1128], ["Ga", 0.0, 0.0, 0.1128], ["Ga", 0.1667, 0.3333, 0.1128], ["Ga", 0.3333, 0.6667, 0.1128], ["Ga", 0.3333, 0.1667, 0.1128], ["Ga", 0.5, 0.5, 0.1128], ["Ga", 0.6667, 0.8333, 0.1128], ["Ga", 0.5, 0.0, 0.1128], ["Ga", 0.6667, 0.3333, 0.1128], ["Ga", 0.8333, 0.6667, 0.1128], ["Ga", 0.8333, 0.1667, 0.1128], ["N", 0.1667, 0.6667, 0.1268], ["N", 0.3333, 1.0, 0.1268], ["N", 0.1667, 0.1667, 0.1268], ["N", 0.3333, 0.5, 0.1268], ["N", 0.5, 0.8333, 0.1268], ["N", 0.5, 0.3333, 0.1268], ["N", 0.6667, 0.6667, 0.1268], ["N", 0.8333, 1.0, 0.1268], ["N", 0.6667, 0.1667, 0.1268], ["N", 0.8333, 0.5, 0.1268], ["N", 0.0, 0.8333, 0.1268], ["N", 1.0, 0.3333, 0.1268], ["Ga", 0.1667, 0.6667, 0.1693], ["Ga", 0.3333, 1.0, 0.1693], ["Ga", 0.1667, 0.1667, 0.1693], ["Ga", 0.3333, 0.5, 0.1693], ["Ga", 0.5, 0.8333, 0.1693], ["Ga", 0.5, 0.3333, 0.1693], ["Ga", 0.6667, 0.6667, 0.1693], ["Ga", 0.8333, 1.0, 0.1693], ["Ga", 0.6667, 0.1667, 0.1693], ["Ga", 0.8333, 0.5, 0.1693], ["Ga", 0.0, 0.8333, 0.1693], ["Ga", 1.0, 0.3333, 0.1693], ["N", 0.0, 0.5, 0.1832], ["N", 0.1667, 0.8333, 0.1832], ["N", 0.0, 0.0, 0.1832], ["N", 0.1667, 0.3333, 0.1832], ["N", 0.3333, 0.6667, 0.1832], ["N", 0.3333, 0.1667, 0.1832], ["N", 0.5, 0.5, 0.1832], ["N", 0.6667, 0.8333, 0.1832], ["N", 0.5, 0.0, 0.1832], ["N", 0.6667, 0.3333, 0.1832], ["N", 0.8333, 0.6667, 0.1832], ["N", 0.8333, 0.1667, 0.1832], ["Ga", 0.0, 0.5, 0.2257], ["Ga", 0.1667, 0.8333, 0.2257], ["Ga", 0.0, 0.0, 0.2257], ["Ga", 0.1667, 0.3333, 0.2257], ["Ga", 0.3333, 0.6667, 0.2257], ["Ga", 0.3333, 0.1667, 0.2257], ["Ga", 0.5, 0.5, 0.2257], ["Ga", 0.6667, 0.8333, 0.2257], ["Ga", 0.5, 0.0, 0.2257], ["Ga", 0.6667, 0.3333, 0.2257], ["Ga", 0.8333, 0.6667, 0.2257], ["Ga", 0.8333, 0.1667, 0.2257], ["N", 0.1667, 0.6667, 0.2396], ["N", 0.3333, 1.0, 0.2396], ["N", 0.1667, 0.1667, 0.2396], ["N", 0.3333, 0.5, 0.2396], ["N", 0.5, 0.8333, 0.2396], ["N", 0.5, 0.3333, 0.2396], ["N", 0.6667, 0.6667, 0.2396], ["N", 0.8333, 1.0, 0.2396], ["N", 0.6667, 0.1667, 0.2396], ["N", 0.8333, 0.5, 0.2396], ["N", 0.0, 0.8333, 0.2396], ["N", 1.0, 0.3333, 0.2396], ["H", 0.3333, 1.0, 0.2618], ["H", 0.1667, 0.1667, 0.2618], ["H", 0.3333, 0.5, 0.2618], ["H", 0.5, 0.8333, 0.2618], ["H", 0.6667, 0.6667, 0.2618], ["H", 0.6667, 0.1667, 0.2618], ["H", 0.8333, 0.5, 0.2618], ["H", 0.0, 0.8333, 0.2618], ["H", 1.0, 0.3333, 0.2618], ["Zr", 0.5757, 0.5796, 0.8213], ["O", 0.7702, 0.6014, 0.8512], ["O", 0.4206, 0.8164, 0.758], ["O", 0.1775, 0.8561, 0.7495], ["O", 0.5059, 0.1359, 0.7451], ["Zr", 0.1985, 0.4786, 0.8255], ["O", 0.6729, 0.8253, 0.9613], ["O", 0.1798, 0.8382, 0.9608], ["O", 0.4807, 0.0833, 0.8128], ["Zr", 0.1658, 0.0292, 0.6766], ["O", 0.7895, 0.3664, 0.8387], ["O", 0.6679, 0.3079, 0.8992], ["O", 0.6799, 0.8338, 0.7029], ["O", 0.8817, 0.5501, 0.9059], ["Zr", 0.9776, 0.7349, 0.7339], ["O", 0.6596, 0.7516, 0.795], ["O", 0.0828, 0.5142, 0.858], ["O", 0.4596, 0.3657, 0.9083], ["O", 0.5848, 0.0328, 0.7041], ["O", 0.0214, 0.6036, 0.8035], ["O", 0.2918, 0.4911, 0.7013], ["O", 0.3293, 0.0137, 0.6947], ["O", 0.7103, 0.0004, 0.7599], ["Zr", 0.8281, 0.5, 0.6781], ["O", 0.1686, 0.8384, 0.649], ["O", 0.6678, 0.3206, 0.9588], ["O", 0.5615, 0.7243, 0.8519], ["O", 0.6997, 0.0195, 0.8535], ["Zr", 0.9489, 0.5751, 0.8432], ["Zr", 0.1843, 0.6928, 0.67], ["Zr", 0.6205, 0.2813, 0.813], ["Zr", 0.8185, 0.3621, 0.9298], ["O", 0.2596, 0.1061, 0.873], ["Zr", 0.3647, 0.7131, 0.8728], ["O", 0.5086, 0.4075, 0.8538], ["Zr", 0.9672, 0.4392, 0.7716], ["O", 0.0015, 0.5188, 0.9554], ["O", 0.6793, 0.8431, 0.6484], ["Sr", 0.0475, 0.3127, 0.696], ["O", 0.3827, 0.5148, 0.8096], ["Sr", 0.9128, 0.2381, 0.8547], ["O", 0.5345, 0.0195, 0.6499], ["Sr", 0.6188, 0.4389, 0.7429], ["O", 0.3252, 0.5251, 0.8796], ["O", 0.9832, 0.9695, 0.6496], ["Sr", 0.1697, 0.4885, 0.921], ["O", 0.1774, 0.1888, 0.6956], ["Zr", 0.3465, 0.6244, 0.7368], ["O", 0.4829, 0.3235, 0.6975], ["Zr", 0.0629, 0.711, 0.9311], ["Zr", 0.7217, 0.8806, 0.8737], ["O", 0.726, 0.3197, 0.7031], ["O", 0.5205, 0.6156, 0.7434], ["O", 0.3246, 0.7259, 0.8316], ["O", 0.0832, 0.798, 0.8475], ["Sr", 0.568, 0.9104, 0.81], ["Zr", 0.3739, 0.9419, 0.7328], ["O", 0.1808, 0.3375, 0.6495], ["Zr", 0.3109, 0.3116, 0.8728], ["O", 0.7049, 0.6897, 0.9045], ["O", 0.0099, 0.5129, 0.6508], ["Sr", 0.4598, 0.1247, 0.9214], ["Zr", 0.5332, 0.1863, 0.6815], ["O", 0.7757, 0.6194, 0.7022], ["O", 0.3424, 0.1762, 0.6499], ["O", 0.8263, 0.6534, 0.6485], ["O", 0.5065, 0.9893, 0.9588], ["O", 0.8741, 0.6917, 0.9599], ["O", 0.3409, 0.1729, 0.9608], ["Zr", 0.6891, 0.8084, 0.7532], ["O", 0.9144, 0.2917, 0.7379], ["O", 0.8641, 0.8091, 0.751], ["O", 0.8489, 0.1985, 0.9596], ["O", 0.5954, 0.4348, 0.7959], ["O", 0.7407, 0.2849, 0.7786], ["O", 0.8822, 0.5478, 0.7513], ["Zr", 0.8307, 0.8166, 0.9361], ["O", 0.3485, 0.7685, 0.7024], ["Zr", 0.8141, 0.7967, 0.6768], ["O", 0.6771, 0.3368, 0.6497], ["Zr", 0.6705, 0.4946, 0.8877], ["O", 0.9995, 0.8727, 0.6986], ["O", 0.5283, 0.8449, 0.9013], ["Zr", 0.3529, 0.3773, 0.6762], ["O", 0.2256, 0.7247, 0.9051], ["O", 0.0243, 0.3558, 0.8045], ["O", 0.9163, 0.9528, 0.8562], ["O", 0.168, 0.5295, 0.7567], ["Sr", 0.2286, 0.8486, 0.8041], ["Zr", 0.3412, 0.334, 0.9436], ["O", 0.4945, 0.5071, 0.6487], ["Zr", 0.7091, 0.1629, 0.742], ["O", 0.9764, 0.0045, 0.9604], ["Zr", 0.9785, 0.1617, 0.9345], ["O", 0.167, 0.3026, 0.8457], ["O", 0.3607, 0.7137, 0.6487], ["O", 0.8426, 0.987, 0.9116], ["O", 0.3358, 0.6616, 0.9596], ["O", 0.0269, 0.6255, 0.6994], ["O", 0.0138, 0.8512, 0.9116], ["Zr", 0.5419, 0.8676, 0.6762], ["O", 0.4816, 0.5043, 0.9622], ["Zr", 0.5037, 0.8223, 0.944], ["Zr", 0.0702, 0.9354, 0.8716], ["O", 0.9377, 0.2921, 0.9085], ["O", 0.1773, 0.2591, 0.9106], ["O", 0.1569, 0.3229, 0.9615]]}, "structure_after_r2scan": {"lattice_angstrom": [[9.567, 5.524, 0.0], [-9.567, 5.524, 0.0], [0.0, 0.0, 46.031]], "sites_fractional": [["Ga", 0.0008, 0.5, 0.6102], ["Ga", 0.1673, 0.8343, 0.6089], ["Ga", 0.9996, 0.9975, 0.6103], ["Ga", 0.1718, 0.3339, 0.6107], ["Ga", 0.3393, 0.6693, 0.6093], ["Ga", 0.3363, 0.1688, 0.6101], ["Ga", 0.5014, 0.5021, 0.6107], ["Ga", 0.6672, 0.832, 0.6087], ["Ga", 0.5016, 0.9993, 0.6103], ["Ga", 0.6665, 0.3351, 0.61], ["Ga", 0.834, 0.6648, 0.6088], ["Ga", 0.8332, 0.1667, 0.6017], ["N", 0.1683, 0.6662, 0.5961], ["N", 0.3361, 0.0008, 0.5961], ["N", 0.1665, 0.1642, 0.5961], ["N", 0.3347, 0.5017, 0.5955], ["N", 0.5036, 0.8361, 0.595], ["N", 0.5015, 0.335, 0.5957], ["N", 0.6683, 0.6667, 0.5953], ["N", 0.8351, 0.0002, 0.5952], ["N", 0.6664, 0.1679, 0.5953], ["N", 0.835, 0.4982, 0.5956], ["N", 0.0003, 0.8323, 0.5952], ["N", 0.0027, 0.3342, 0.5962], ["Ga", 0.1673, 0.6669, 0.5535], ["Ga", 0.3337, 0.0004, 0.5536], ["Ga", 0.1669, 0.1663, 0.5538], ["Ga", 0.334, 0.5005, 0.5535], ["Ga", 0.5001, 0.8337, 0.5531], ["Ga", 0.4998, 0.3339, 0.5536], ["Ga", 0.6663, 0.6657, 0.5532], ["Ga", 0.8338, 0.9981, 0.5523], ["Ga", 0.6644, 0.1669, 0.5525], ["Ga", 0.8335, 0.4998, 0.5533], ["Ga", 0.0001, 0.833, 0.5532], ["Ga", 0.0029, 0.3358, 0.5527], ["N", 0.0, 0.5, 0.5392], ["N", 0.1667, 0.8333, 0.5392], ["N", 0.0, 0.0, 0.5392], ["N", 0.1667, 0.3333, 0.5392], ["N", 0.3333, 0.6667, 0.5392], ["N", 0.3333, 0.1667, 0.5392], ["N", 0.5, 0.5, 0.5392], ["N", 0.6667, 0.8333, 0.5392], ["N", 0.5, 0.0, 0.5392], ["N", 0.6667, 0.3333, 0.5392], ["N", 0.8333, 0.6667, 0.5392], ["N", 0.8333, 0.1667, 0.5392], ["Ga", 0.0, 0.5, 0.4967], ["Ga", 0.1667, 0.8333, 0.4967], ["Ga", 0.0, 0.0, 0.4967], ["Ga", 0.1667, 0.3333, 0.4967], ["Ga", 0.3333, 0.6667, 0.4967], ["Ga", 0.3333, 0.1667, 0.4967], ["Ga", 0.5, 0.5, 0.4967], ["Ga", 0.6667, 0.8333, 0.4967], ["Ga", 0.5, 0.0, 0.4967], ["Ga", 0.6667, 0.3333, 0.4967], ["Ga", 0.8333, 0.6667, 0.4967], ["Ga", 0.8333, 0.1667, 0.4967], ["N", 0.1667, 0.6667, 0.4828], ["N", 0.3333, 1.0, 0.4828], ["N", 0.1667, 0.1667, 0.4828], ["N", 0.3333, 0.5, 0.4828], ["N", 0.5, 0.8333, 0.4828], ["N", 0.5, 0.3333, 0.4828], ["N", 0.6667, 0.6667, 0.4828], ["N", 0.8333, 1.0, 0.4828], ["N", 0.6667, 0.1667, 0.4828], ["N", 0.8333, 0.5, 0.4828], ["N", 0.0, 0.8333, 0.4828], ["N", 1.0, 0.3333, 0.4828], ["Ga", 0.1667, 0.6667, 0.4403], ["Ga", 0.3333, 1.0, 0.4403], ["Ga", 0.1667, 0.1667, 0.4403], ["Ga", 0.3333, 0.5, 0.4403], ["Ga", 0.5, 0.8333, 0.4403], ["Ga", 0.5, 0.3333, 0.4403], ["Ga", 0.6667, 0.6667, 0.4403], ["Ga", 0.8333, 1.0, 0.4403], ["Ga", 0.6667, 0.1667, 0.4403], ["Ga", 0.8333, 0.5, 0.4403], ["Ga", 0.0, 0.8333, 0.4403], ["Ga", 1.0, 0.3333, 0.4403], ["N", 0.0, 0.5, 0.4264], ["N", 0.1667, 0.8333, 0.4264], ["N", 0.0, 0.0, 0.4264], ["N", 0.1667, 0.3333, 0.4264], ["N", 0.3333, 0.6667, 0.4264], ["N", 0.3333, 0.1667, 0.4264], ["N", 0.5, 0.5, 0.4264], ["N", 0.6667, 0.8333, 0.4264], ["N", 0.5, 0.0, 0.4264], ["N", 0.6667, 0.3333, 0.4264], ["N", 0.8333, 0.6667, 0.4264], ["N", 0.8333, 0.1667, 0.4264], ["Ga", 0.0, 0.5, 0.3838], ["Ga", 0.1667, 0.8333, 0.3838], ["Ga", 0.0, 0.0, 0.3838], ["Ga", 0.1667, 0.3333, 0.3838], ["Ga", 0.3333, 0.6667, 0.3838], ["Ga", 0.3333, 0.1667, 0.3838], ["Ga", 0.5, 0.5, 0.3838], ["Ga", 0.6667, 0.8333, 0.3838], ["Ga", 0.5, 0.0, 0.3838], ["Ga", 0.6667, 0.3333, 0.3838], ["Ga", 0.8333, 0.6667, 0.3838], ["Ga", 0.8333, 0.1667, 0.3838], ["N", 0.1667, 0.6667, 0.3699], ["N", 0.3333, 1.0, 0.3699], ["N", 0.1667, 0.1667, 0.3699], ["N", 0.3333, 0.5, 0.3699], ["N", 0.5, 0.8333, 0.3699], ["N", 0.5, 0.3333, 0.3699], ["N", 0.6667, 0.6667, 0.3699], ["N", 0.8333, 1.0, 0.3699], ["N", 0.6667, 0.1667, 0.3699], ["N", 0.8333, 0.5, 0.3699], ["N", 0.0, 0.8333, 0.3699], ["N", 1.0, 0.3333, 0.3699], ["H", 0.3333, 1.0, 0.3478], ["H", 0.1667, 0.1667, 0.3478], ["H", 0.3333, 0.5, 0.3478], ["H", 0.5, 0.8333, 0.3478], ["H", 0.6667, 0.6667, 0.3478], ["H", 0.6667, 0.1667, 0.3478], ["H", 0.8333, 0.5, 0.3478], ["H", 0.0, 0.8333, 0.3478], ["H", 1.0, 0.3333, 0.3478], ["Ga", 0.9981, 0.5024, 0.9977], ["Ga", 0.1676, 0.8356, 0.9999], ["Ga", 0.9979, 0.0003, 0.9997], ["Ga", 0.1618, 0.3319, 0.0018], ["Ga", 0.3284, 0.6618, 0.0007], ["Ga", 0.3329, 0.1649, 0.0012], ["Ga", 0.4983, 0.5008, 0.0009], ["Ga", 0.668, 0.8324, 0.0021], ["Ga", 0.4999, 0.9998, 0.9997], ["Ga", 0.6633, 0.331, 0.9985], ["Ga", 0.837, 0.6675, 0.9998], ["Ga", 0.8309, 0.1698, 0.9996], ["N", 0.1636, 0.6656, 0.0136], ["N", 0.3351, 0.9999, 0.0141], ["N", 0.1648, 0.1648, 0.0142], ["N", 0.3299, 0.4983, 0.015], ["N", 0.4983, 0.831, 0.0137], ["N", 0.4999, 0.3335, 0.0141], ["N", 0.6688, 0.6656, 0.0141], ["N", 0.832, 0.0029, 0.0141], ["N", 0.6639, 0.1655, 0.0138], ["N", 0.8316, 0.4985, 0.0129], ["N", 0.0009, 0.836, 0.0141], ["N", 0.9973, 0.3371, 0.0139], ["Ga", 0.1655, 0.6659, 0.0559], ["Ga", 0.3337, 0.9998, 0.0563], ["Ga", 0.1663, 0.1661, 0.0564], ["Ga", 0.3329, 0.4999, 0.0568], ["Ga", 0.4995, 0.8333, 0.0563], ["Ga", 0.5007, 0.3334, 0.0562], ["Ga", 0.6673, 0.6661, 0.0564], ["Ga", 0.8337, 0.0012, 0.0563], ["Ga", 0.6663, 0.1667, 0.056], ["Ga", 0.8333, 0.4995, 0.0556], ["Ga", 0.0002, 0.834, 0.0562], ["Ga", 0.9994, 0.3345, 0.0561], ["N", 0.0, 0.5, 0.0703], ["N", 0.1667, 0.8333, 0.0703], ["N", 0.0, 0.0, 0.0703], ["N", 0.1667, 0.3333, 0.0703], ["N", 0.3333, 0.6667, 0.0703], ["N", 0.3333, 0.1667, 0.0703], ["N", 0.5, 0.5, 0.0703], ["N", 0.6667, 0.8333, 0.0703], ["N", 0.5, 0.0, 0.0703], ["N", 0.6667, 0.3333, 0.0703], ["N", 0.8333, 0.6667, 0.0703], ["N", 0.8333, 0.1667, 0.0703], ["Ga", 0.0, 0.5, 0.1128], ["Ga", 0.1667, 0.8333, 0.1128], ["Ga", 0.0, 0.0, 0.1128], ["Ga", 0.1667, 0.3333, 0.1128], ["Ga", 0.3333, 0.6667, 0.1128], ["Ga", 0.3333, 0.1667, 0.1128], ["Ga", 0.5, 0.5, 0.1128], ["Ga", 0.6667, 0.8333, 0.1128], ["Ga", 0.5, 0.0, 0.1128], ["Ga", 0.6667, 0.3333, 0.1128], ["Ga", 0.8333, 0.6667, 0.1128], ["Ga", 0.8333, 0.1667, 0.1128], ["N", 0.1667, 0.6667, 0.1268], ["N", 0.3333, 1.0, 0.1268], ["N", 0.1667, 0.1667, 0.1268], ["N", 0.3333, 0.5, 0.1268], ["N", 0.5, 0.8333, 0.1268], ["N", 0.5, 0.3333, 0.1268], ["N", 0.6667, 0.6667, 0.1268], ["N", 0.8333, 1.0, 0.1268], ["N", 0.6667, 0.1667, 0.1268], ["N", 0.8333, 0.5, 0.1268], ["N", 0.0, 0.8333, 0.1268], ["N", 1.0, 0.3333, 0.1268], ["Ga", 0.1667, 0.6667, 0.1693], ["Ga", 0.3333, 1.0, 0.1693], ["Ga", 0.1667, 0.1667, 0.1693], ["Ga", 0.3333, 0.5, 0.1693], ["Ga", 0.5, 0.8333, 0.1693], ["Ga", 0.5, 0.3333, 0.1693], ["Ga", 0.6667, 0.6667, 0.1693], ["Ga", 0.8333, 1.0, 0.1693], ["Ga", 0.6667, 0.1667, 0.1693], ["Ga", 0.8333, 0.5, 0.1693], ["Ga", 0.0, 0.8333, 0.1693], ["Ga", 1.0, 0.3333, 0.1693], ["N", 0.0, 0.5, 0.1832], ["N", 0.1667, 0.8333, 0.1832], ["N", 0.0, 0.0, 0.1832], ["N", 0.1667, 0.3333, 0.1832], ["N", 0.3333, 0.6667, 0.1832], ["N", 0.3333, 0.1667, 0.1832], ["N", 0.5, 0.5, 0.1832], ["N", 0.6667, 0.8333, 0.1832], ["N", 0.5, 0.0, 0.1832], ["N", 0.6667, 0.3333, 0.1832], ["N", 0.8333, 0.6667, 0.1832], ["N", 0.8333, 0.1667, 0.1832], ["Ga", 0.0, 0.5, 0.2257], ["Ga", 0.1667, 0.8333, 0.2257], ["Ga", 0.0, 0.0, 0.2257], ["Ga", 0.1667, 0.3333, 0.2257], ["Ga", 0.3333, 0.6667, 0.2257], ["Ga", 0.3333, 0.1667, 0.2257], ["Ga", 0.5, 0.5, 0.2257], ["Ga", 0.6667, 0.8333, 0.2257], ["Ga", 0.5, 0.0, 0.2257], ["Ga", 0.6667, 0.3333, 0.2257], ["Ga", 0.8333, 0.6667, 0.2257], ["Ga", 0.8333, 0.1667, 0.2257], ["N", 0.1667, 0.6667, 0.2396], ["N", 0.3333, 1.0, 0.2396], ["N", 0.1667, 0.1667, 0.2396], ["N", 0.3333, 0.5, 0.2396], ["N", 0.5, 0.8333, 0.2396], ["N", 0.5, 0.3333, 0.2396], ["N", 0.6667, 0.6667, 0.2396], ["N", 0.8333, 1.0, 0.2396], ["N", 0.6667, 0.1667, 0.2396], ["N", 0.8333, 0.5, 0.2396], ["N", 0.0, 0.8333, 0.2396], ["N", 1.0, 0.3333, 0.2396], ["H", 0.3333, 1.0, 0.2618], ["H", 0.1667, 0.1667, 0.2618], ["H", 0.3333, 0.5, 0.2618], ["H", 0.5, 0.8333, 0.2618], ["H", 0.6667, 0.6667, 0.2618], ["H", 0.6667, 0.1667, 0.2618], ["H", 0.8333, 0.5, 0.2618], ["H", 0.0, 0.8333, 0.2618], ["H", 1.0, 0.3333, 0.2618], ["Zr", 0.5613, 0.5724, 0.8203], ["O", 0.7673, 0.5901, 0.8515], ["O", 0.4235, 0.8074, 0.7569], ["O", 0.1746, 0.8474, 0.7502], ["O", 0.5007, 0.1248, 0.7447], ["Zr", 0.1881, 0.4936, 0.8169], ["O", 0.661, 0.8162, 0.9612], ["O", 0.1719, 0.8352, 0.9608], ["O", 0.4758, 0.0771, 0.8128], ["Zr", 0.1626, 0.0199, 0.6763], ["O", 0.7893, 0.3609, 0.8381], ["O", 0.6626, 0.3072, 0.8992], ["O", 0.6761, 0.8278, 0.7024], ["O", 0.8752, 0.549, 0.9064], ["Zr", 0.9738, 0.7314, 0.7345], ["O", 0.6574, 0.7471, 0.7937], ["O", 0.099, 0.5254, 0.8574], ["O", 0.4461, 0.3472, 0.9076], ["O", 0.5825, 0.0258, 0.7035], ["O", 0.0326, 0.593, 0.8049], ["O", 0.2747, 0.4748, 0.7033], ["O", 0.3252, 0.0052, 0.695], ["O", 0.7088, 0.9979, 0.7592], ["Zr", 0.8236, 0.4936, 0.6783], ["O", 0.1639, 0.831, 0.6495], ["O", 0.6614, 0.3155, 0.959], ["O", 0.552, 0.7173, 0.8501], ["O", 0.6899, 0.0189, 0.8525], ["Zr", 0.9472, 0.5693, 0.8441], ["Zr", 0.1789, 0.6846, 0.6709], ["Zr", 0.6192, 0.2736, 0.8125], ["Zr", 0.8128, 0.3616, 0.9295], ["O", 0.2344, 0.1066, 0.8685], ["Zr", 0.3316, 0.6903, 0.8726], ["O", 0.4964, 0.4178, 0.8543], ["Zr", 0.9567, 0.4281, 0.7714], ["O", 0.9934, 0.5184, 0.9562], ["O", 0.6755, 0.8388, 0.6484], ["Sr", 0.0343, 0.2919, 0.6941], ["O", 0.3773, 0.5204, 0.8054], ["Sr", 0.917, 0.2328, 0.8537], ["O", 0.5287, 0.0126, 0.6499], ["Sr", 0.613, 0.4307, 0.7436], ["O", 0.3276, 0.5243, 0.8872], ["O", 0.9798, 0.9669, 0.6498], ["Sr", 0.1614, 0.4846, 0.9247], ["O", 0.1733, 0.1795, 0.6955], ["Zr", 0.3396, 0.6097, 0.739], ["O", 0.4756, 0.3146, 0.6979], ["Zr", 0.0516, 0.7096, 0.931], ["Zr", 0.6995, 0.8764, 0.8735], ["O", 0.7202, 0.3139, 0.7032], ["O", 0.5156, 0.607, 0.7427], ["O", 0.3178, 0.7236, 0.8299], ["O", 0.0696, 0.7915, 0.8471], ["Sr", 0.5582, 0.8994, 0.8098], ["Zr", 0.3693, 0.9311, 0.733], ["O", 0.1772, 0.3323, 0.6496], ["Zr", 0.2964, 0.3167, 0.872], ["O", 0.6902, 0.6815, 0.9045], ["O", 0.0055, 0.5067, 0.6509], ["Sr", 0.46, 0.1247, 0.9227], ["Zr", 0.5273, 0.1786, 0.6815], ["O", 0.7717, 0.6128, 0.7024], ["O", 0.3398, 0.1694, 0.6502], ["O", 0.8235, 0.648, 0.6486], ["O", 0.5028, 0.9819, 0.959], ["O", 0.8633, 0.6893, 0.9599], ["O", 0.333, 0.168, 0.9609], ["Zr", 0.6843, 0.8045, 0.7527], ["O", 0.9137, 0.2906, 0.7369], ["O", 0.8626, 0.8099, 0.7502], ["O", 0.8444, 0.1976, 0.96], ["O", 0.5847, 0.4222, 0.7965], ["O", 0.7338, 0.2802, 0.7768], ["O", 0.8788, 0.5493, 0.7537], ["Zr", 0.8188, 0.8111, 0.9353], ["O", 0.3414, 0.757, 0.7029], ["Zr", 0.81, 0.7902, 0.6768], ["O", 0.6726, 0.3306, 0.6499], ["Zr", 0.6585, 0.4901, 0.8873], ["O", 0.9964, 0.8648, 0.6981], ["O", 0.504, 0.8367, 0.8991], ["Zr", 0.3462, 0.3703, 0.6773], ["O", 0.2077, 0.7148, 0.9052], ["O", 0.9974, 0.3364, 0.8041], ["O", 0.8992, 0.9513, 0.8573], ["O", 0.1766, 0.5221, 0.7655], ["Sr", 0.2245, 0.8564, 0.8059], ["Zr", 0.3308, 0.3256, 0.9425], ["O", 0.4885, 0.5013, 0.6497], ["Zr", 0.7059, 0.1572, 0.7408], ["O", 0.966, 0.9992, 0.9601], ["Zr", 0.9661, 0.1549, 0.9339], ["O", 0.1766, 0.3339, 0.8429], ["O", 0.3542, 0.7058, 0.649], ["O", 0.8182, 0.9791, 0.9126], ["O", 0.3327, 0.6619, 0.9603], ["O", 0.0212, 0.6167, 0.7002], ["O", 0.0036, 0.8505, 0.9112], ["Zr", 0.5362, 0.8595, 0.6763], ["O", 0.47, 0.4927, 0.962], ["Zr", 0.4965, 0.8164, 0.9422], ["Zr", 0.0539, 0.9314, 0.8706], ["O", 0.9298, 0.2906, 0.9085], ["O", 0.1609, 0.2495, 0.91], ["O", 0.1484, 0.3146, 0.9618]]}, "definitions": "The barrier for holes is the channel's valence edge less the insulator's, and that for electrons is the insulator's conduction edge less the channel's. By our own rule, the glass's valence edge passes over one filled level for every 20 anions, which in oxides usually puts it 0.2 to 0.7 eV under the highest, and with nitrogen can put it further. Its conduction edge passes over up to as many empty levels that are spread over fewer than ten atoms.", "run_times": ["r²SCAN and HSE06 on the channel's crystal (4 atoms): 11 s on 16 vCPUs (Intel Xeon).", "melt, quench and vibrations of the glass with PET-MAD, 6 runs (98 atoms): 1,783 to 4,442 s each on 4 vCPUs (AMD EPYC).", "r²SCAN relaxation of the glass in the DFT code, 6 runs (98 atoms): 86 to 854 s each on 16 vCPUs (AMD EPYC).", "levels of the glass in the DFT code, once with HSE06 and twice with dielectric-dependent PBE0, 6 runs (98 atoms): 192 to 297 s each on 16 vCPUs (AMD EPYC, Intel Xeon).", "melt and quench of the insulator on the channel with PET-MAD, 10 runs (275 atoms): 1,484 to 3,300 s each on 16 vCPUs (AMD EPYC).", "r²SCAN relaxation of the stack in the DFT code, 10 runs (365 atoms): 308 to 702 s each on 16 vCPUs (AMD EPYC, Intel Xeon)."]}